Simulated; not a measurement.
{"formula": "PrScO3", "space_group": "Pnma", "property": "the band gap in LAK, TASK, mTASK or HLE17, semilocal stand-ins for a hybrid", "method": {"name": "a meta-GGA made for gaps, starting from the crystal as relaxed in r²SCAN", "program": "VASP 6.6.1", "settings": {"functional": "HLE17"}, "run_in": "HLE17", "in_general": "Each meta-GGA is self-consistent on the ground state's structure and magnetic order, without spin–orbit coupling. In our tests against measured gaps, mean errors for s–p semiconductors and wide-gap insulators were: TASK +0.1 and −0.5 eV, mTASK +0.4 and +0.5, LAK −0.2 and −2.4, HLE17 −0.3 and −1.7, and r²SCAN −0.6 and −2.5. All were low for oxides with empty d shells, and TASK averaged −0.7 in oxides and fluorides. VASP gives the levels, and our own scripts find the band edges. Any check in GPAW calls Libxc through a wrapper of our own for LAK and HLE17, and makes some of its PAW files afresh.", "caveats": ["HLE17's authors scaled its exchange and correlation empirically, partly to match semiconductors' measured band gaps, and this crystal may have been among those used.", "Our PAW files hold the 4f electrons of Pr in the core, as those of a trivalent ion, so its 4f moments and levels are left out unless a method treats that shell by name."]}, "values": {"band_gap_in_HLE17_in_eV": 4.64, "excess_of_the_least_direct_gap_over_the_band_gap_in_HLE17_in_eV": 0}, "structure": {"cell": {"a": 5.812, "b": 8.054, "c": 5.618}, "sites": [["Pr", "4c", 0.0536, 0.25, 0.4855], ["Sc", "4a", 0, 0, 0], ["O", "4c", 0.4638, 0.25, 0.603], ["O", "8d", 0.2023, 0.5548, 0.7017]], "relaxed_in": "r²SCAN", "starting_structure": "a measured one from the Crystallography Open Database"}, "notes_on_the_results": {"notes": ["Band gap in HLE17, by VASP, on the structure that r²SCAN gave: 4.64 eV, direct, at Γ.", "Band gap in r²SCAN itself, by our DFT code in the ground state: 4.88 eV, direct, at Γ."]}, "run_times": {"this_calculation": ["VASP, HLE17 ground state and band-edge search (20 atoms, 36 k-points): 11 min on 16 vCPUs (AMD EPYC)."]}}